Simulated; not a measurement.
{"formula": "BaSrAg", "space_group": "I4mm", "property": "optical response and colour of a metal", "method": {"name": "r²SCAN", "program": "dft", "known_error": "In our tests on 21 metals, its reflectance near 633 nm missed the measured one by 4 percentage points in the median, but by 19 to 28 in copper, TiN and AuAl₂, and in an earlier test by 38 in VN."}, "notes": ["The spectrum is that of independent particles, without local fields or spin–orbit coupling. The free electrons' damping isn't calculated, but taken as 0.1 eV. The transitions between bands are smeared by 0.1 eV, and their lifetimes, which would smooth peaks and dips, are left out.", "A reflectance is a flat surface's at normal incidence, and the colour is that of its mirror reflection in daylight. They and ε are means over polarisations. The film is free-standing and has that mean ε, and the sunlight is AM1.5G. The sphere is far smaller than the wavelength, and a value for a range is a mean over photon energy. The dip is the lowest clear local minimum from 390 to 750 nm, and its place is only rough.", "The lowest plasmon is taken as the first energy at which ε₁ rises through zero with an ε₂ under 2, or under 5 if that zero is sharp. The strongest peak of energy loss can lie far higher."], "caution": "The crystal's structure or ground state is in some doubt; see the notes after the results.", "structure": {"cell": {"a": 4.056, "c": 14.872}, "sites": [["Ba", "2a", 0, 0, 0], ["Sr", "2a", 0, 0, 0.2581], ["Ag", "2a", 0, 0, 0.6378]], "relaxed_in": "r²SCAN", "starting_structure": "a calculated one from the Alexandria database"}, "values": {"unscreened_plasma_energy_of_free_electrons_eV": 3.31, "least_unscreened_plasma_energy_over_polarisations_eV": 2.98, "polarisation_of_plasmon_and_onset": "across c", "lowest_plasmon_eV": 5.77, "interband_onset_eV": null, "reflectance_percent": {"450 nm": 41, "550 nm": 53, "633 nm": 64, "650 nm": 63}, "permittivity_at_633_nm": {"ε1": -8.0, "ε2": 9.1}, "dip_in_reflectance": {"wavelength_nm": 410, "reflectance_percent": 31}, "interband_ε2": {"0.5 eV": 18, "0.75 eV": 22, "1 eV": 24, "1.25 eV": 26, "1.5 eV": 17, "2 eV": 7.9, "3 eV": 4.2, "5 eV": 3.1}, "plasmonic_quality_−ε1/ε2_at_633_nm": 0.87, "colour_CIELAB": {"L*": 79, "a*": 5, "b*": 15, "C*": 15}, "sunlight_absorbed_by_an_opaque_piece_percent": 44, "daylight_through_a_10_nm_film_percent": 53, "width_of_hyperbolic_range_eV": 0.0, "absorption_of_a_small_sphere_in_water_um2_per_um3": {"400 to 700 nm": 43, "700 to 1350 nm": 7.4}, "mean_interband_ε2_from_800_to_2500_nm": 22}, "ground_state": {"method": "r²SCAN", "program": "dft", "energy_above_hull_meV_per_atom": 32, "magnetic_order": "ferromagnetic", "kind_of_order_is_decided_in_this_method": false}, "notes_on_the_results": {"notes": ["The free electrons' plasma energy is 3.31 eV (3.5 across c and 3.0 along c). The plasmon is given for light polarised across c, where the crystal conducts best. That polarisation's ε₁ first rises through zero at 0.87 eV, but with an ε₂ of 23 that is too damped to count as a plasmon. The lowest zero that is sharp, or has little loss, is the plasmon at 5.77 eV. By axis, the lowest plasmons are: 5.77 eV (a zero at 0.87 eV is too damped) across c and 6.88 eV (a zero at 0.51 eV is too damped) along c.", "Up to 8 eV, the mean ε₂ of the transitions between bands has local peaks of 27 at 1.2 eV and 1.8 at 7.5 eV. For light polarised across c, the ε₂ of the transitions between bands is already over 1 at 0.3 eV, the lowest energy that is looked at, so no onset is given. A clear window, in which it stays under 1 just above the plasmon, is looked for only where the plasmon lies under 5 eV.", "At 633 nm, depending on the polarisation, it reflects 65% across c and 62% along c, a contrast of 3 points.", "Between 0.5 and 5 eV, a small sphere of it in water absorbs with its most prominent peak at 3.92 eV, where its cross-section for each volume is 91 μm² per μm³ and ε is −1.3 + 2.9i. The sphere's plasmon needs ε₁ near −3.5 and a small ε₂.", "From 0.51 eV to 0.87 eV, ε₁ is negative for one polarisation and positive for another, and that is the widest of several such stretches. But to count as hyperbolic it has to be larger in size than ε₂ in both, and no such range is 0.05 eV wide. Within that stretch it comes nearest at 0.66 eV, where ε is −7.6 + 24i across c and 7.7 + 26i along c.", "r²SCAN puts the filled d bands of Ag too high, so any transitions from them begin too low, in a true metal by some tenths of an eV. These are the figures of the magnetic order that is given, and can change much with that order. The plasma energy and colour can be far off if the moments are false. Local fields would change ε most for light polarised perpendicular to its layers.", "The remaining notes are on the crystal's structure and ground state.", "The magnetic order is undecided, since no order with opposed spins was tried. DFT often gives a metal weak moments that the real one lacks, so this one's may not be real."]}, "run_times": {"this_property": ["r²SCAN single point with independent-particle optics (3 atoms, 1,728 k-points, 64 bands, k·p interpolation between the k-points, spin-polarised): 3.5 min on 4 vCPUs (AMD EPYC)."]}}